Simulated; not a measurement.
{"material": "amorphous SiO₂/largely crystalline HfO₂ with an oxide layer of Ti", "family": "dipole layers between amorphous silica and largely crystalline hafnia", "design": {"dopant": "Ti", "codopant": null, "share": 50}, "added_cations_1e14_per_cm2": {"Ti": 7.26}, "method": "Learned potentials made this structure. NEP89 quenched the two films, and PET-MAD relaxed them, and then, with every mass set to 25 u, melted the middle of the stack at 5000 K, held it at 3200 K for 4.5 ps, cooled it to 1400 K in 9 ps and then to 100 K, and relaxed it. r²SCAN at 500 eV (PAW, Γ point, dipole correction) then relaxed it for up to 12 steps, towards 0.12 eV/Å. Atoms tagged 0 stayed where the potentials put them, and those tagged 2 moved as one body. The undoped stacks' and crystalline oxides' values were calculated beforehand in the DFT code, with the same PAW files. A threshold shift is the vacuum step of a blank, which is the same stack with a layer of HfO₂, less this stack's.", "check_against_measurements": "This method missed its check: for six elements, differences between mean shifts were 0.32 V off, where 0.25 was allowed and predicting no change gives 0.44. That supports a large change's direction, and not its size. The other quantities are unchecked. Measured with Ti alone, in other stacks: about +0.25 V for 1 nm of its oxide (Maeng et al., Applied Physics Letters 96, 082905, 2010).", "limits": "There is no silicon channel, gate metal or fixed charge, and the layer was put at the interface by hand. The potentials have no explicit long-range electrostatics. PET-MAD's energies favour large dipoles more than r²SCAN's do, so it probably exaggerates differences between layers. The slab's free faces can set its gap. The melt's height is fixed by an assumed volume for each oxide, which the added thickness mostly repeats.", "note": "This is one small glass. Its step scatters from glass to glass by 0.6 to 1.2 V, depending on the layer, so only the mean of many is a prediction. A state's shares are as the DFT code divides it among the atoms, and another division would give other shares.", "zero_of_the_shifts": "The blank only adds HfO₂ to HfO₂, which should shift nothing, yet its vacuum step lies 0.26 ± 0.05 V from that of the stack with no layer, for an unknown cause. So the zero of these shifts is unsure by about that much, and those from the blank were mostly more negative than the measured ones. This layer's mean shift is negative from the blank and positive from the stack with no layer, so the calculation doesn't show which way it moves a threshold.", "threshold_shift_of_all_cells_V": {"mean": -0.029, "standard_error": 0.062, "cells": 127, "mean_from_the_stack_with_no_layer": 0.234}, "r2SCAN": {"vacuum_step_hafnia_less_silica_eV": -1.654, "slab_gap_eV": 3.426, "highest_filled_state_shares": {"Si": 0.0, "O": 0.95, "Hf": 0.05, "Ti": 0.0}, "lowest_empty_state_shares": {"Si": 0.0, "O": 0.21, "Hf": 0.05, "Ti": 0.74}, "threshold_shift_V": -0.125, "largest_force_left_eV_per_angstrom": 0.058, "dopants": {"Ti": {"effective_coordination_number": 4.39, "oxygen_bond_angstrom": 1.86, "share_of_its_oxygens_on_Si": 0.31, "share_of_its_oxygens_on_Hf": 0.46}}, "Si_O_Si_bridges": 43, "oxygens_on_one_Si": 10, "O_O_bonds": 0}, "structure_from_the_learned_potentials": {"cell_angstrom": [10.5, 10.5, 29.0], "elements": "Si O O Si O O O O O O O O O O Si O O O O Si O Si O Si O O O Si O O Si O Si Si O O O O O Si O O Si Si Si Si Si O O O O O O Si Si O O O Si Si Si Si O O O O O O Si Si O O O O O Hf O O Hf Hf O O O Hf Hf O Hf O Hf O O Hf O O O O O O O O O O Hf Hf O Hf O Hf Hf Hf O O Hf O O O O O O O O Hf O O O O O O Hf O O Hf O Hf Hf O Hf O Hf Hf Hf O O O Ti O O O Ti Ti O O O O O O O O Ti O Ti O Ti O O Ti Ti O", "tags": "011000001100101101111111010100100110011011101011111001101100001100000110122221121212221222111222221221211121111121112211121121211222111122212122111111111111111111111111", "positions_angstrom": [[5.218, 5.362, 7.906], [0.501, 5.257, 13.954], [8.168, 3.717, 9.346], [4.324, 3.213, 6.017], [1.137, 1.319, 5.833], [6.629, 0.207, 6.036], [0.399, 10.289, 7.987], [4.559, 6.758, 7.347], [0.116, 4.643, 9.505], [2.022, 8.833, 11.824], [2.836, 3.386, 5.375], [2.194, 7.564, 6.563], [0.803, 8.076, 9.784], [7.838, 1.337, 8.153], [0.92, 3.241, 9.108], [8.234, 6.351, 9.327], [4.456, 1.588, 6.146], [9.104, 9.478, 9.673], [7.066, 7.11, 11.358], [9.961, 4.834, 15.09], [5.642, 5.703, 9.445], [4.844, 9.372, 9.161], [4.479, 9.637, 10.692], [2.196, 2.223, 11.646], [0.028, 6.51, 5.415], [10.237, 0.069, 11.795], [10.154, 7.907, 7.568], [0.878, 7.766, 11.365], [5.563, 3.87, 5.141], [4.366, 4.037, 7.44], [0.09, 0.855, 13.187], [4.326, 9.26, 6.194], [7.028, 4.199, 5.843], [9.1, 5.021, 8.973], [7.034, 7.756, 16.75], [3.38, 8.829, 8.559], [7.637, 2.713, 6.051], [6.098, 8.277, 9.167], [2.465, 0.751, 11.036], [1.472, 2.885, 6.112], [1.957, 7.467, 14.187], [9.813, 7.728, 11.923], [8.2, 7.888, 12.226], [0.607, 7.782, 6.245], [1.782, 6.041, 13.421], [0.201, 0.11, 6.366], [8.836, 10.359, 11.028], [1.522, 6.359, 11.836], [9.43, 6.242, 15.769], [6.871, 4.188, 16.276], [7.881, 9.49, 12.024], [1.792, 2.91, 7.703], [9.182, 0.542, 6.054], [6.745, 6.883, 9.795], [8.597, 2.145, 9.319], [9.522, 5.233, 7.464], [8.21, 1.315, 10.665], [1.943, 3.123, 10.336], [10.381, 8.952, 8.8], [7.81, 1.194, 6.551], [5.103, 0.162, 6.587], [3.623, 8.076, 7.134], [10.209, 2.14, 9.106], [0.077, 3.879, 16.228], [5.194, 0.178, 8.195], [0.514, 9.245, 5.531], [6.644, 5.122, 7.138], [0.252, 3.848, 5.639], [9.777, 5.136, 5.877], [3.174, 9.934, 11.609], [0.928, 2.17, 12.693], [8.309, 4.967, 5.155], [5.904, 10.028, 18.074], [5.477, 8.519, 22.034], [5.478, 5.8, 21.85], [1.98, 7.055, 23.432], [1.979, 5.801, 21.85], [3.784, 1.877, 19.786], [8.752, 5.842, 19.707], [5.475, 1.799, 23.423], [7.301, 9.921, 20.239], [3.725, 0.506, 23.788], [5.523, 4.132, 14.144], [7.226, 9.637, 22.32], [0.227, 4.392, 22.337], [1.974, 3.274, 22.041], [0.248, 8.897, 18.237], [7.223, 2.947, 23.857], [8.974, 1.8, 23.426], [8.976, 3.278, 22.045], [7.362, 1.91, 19.676], [3.687, 3.354, 18.248], [6.219, 9.704, 15.167], [7.226, 8.201, 23.854], [1.97, 0.551, 21.836], [8.981, 5.806, 21.856], [8.973, 0.552, 21.837], [1.979, 8.522, 22.033], [1.591, 7.557, 18.989], [0.224, 2.946, 23.859], [5.475, 0.549, 21.836], [4.976, 6.789, 15.397], [3.726, 4.389, 22.33], [1.996, 0.939, 19.701], [0.19, 4.941, 20.078], [5.428, 5.926, 19.773], [3.728, 8.203, 23.852], [2.091, 5.819, 19.786], [7.517, 2.942, 17.857], [0.294, 3.483, 18.18], [0.868, 8.719, 16.364], [3.751, 4.515, 20.134], [5.477, 7.053, 23.432], [8.835, 4.508, 18.266], [4.371, 7.932, 17.758], [0.318, 2.084, 19.975], [7.223, 0.505, 23.793], [3.73, 5.758, 23.805], [3.856, 9.859, 20.185], [6.986, 7.161, 19.628], [2.032, 4.724, 18.169], [3.728, 9.638, 22.316], [7.082, 4.687, 20.208], [1.039, 10.42, 14.108], [7.228, 5.758, 23.81], [1.977, 2.218, 18.024], [8.978, 8.524, 22.042], [0.238, 9.943, 20.135], [9.148, 0.885, 19.727], [5.477, 3.274, 22.038], [0.235, 5.759, 23.813], [1.973, 1.799, 23.424], [9.325, 7.49, 18.68], [5.589, 0.832, 19.577], [7.193, 3.092, 14.571], [9.317, 2.042, 18.0], [0.228, 9.64, 22.318], [0.222, 0.505, 23.793], [8.98, 7.056, 23.438], [7.44, 8.801, 18.538], [7.226, 4.392, 22.335], [9.018, 10.018, 18.169], [3.724, 2.947, 23.854], [0.232, 8.202, 23.852], [3.813, 3.486, 14.092], [3.986, 1.77, 14.95], [3.79, 3.998, 16.112], [5.509, 2.377, 18.063], [5.213, 5.094, 16.084], [7.822, 0.293, 14.913], [9.165, 1.186, 13.911], [5.074, 5.144, 17.957], [3.484, 2.735, 12.457], [3.026, 5.077, 13.682], [7.848, 7.38, 13.714], [6.469, 1.272, 13.806], [3.719, 9.464, 15.533], [8.774, 4.124, 14.231], [5.172, 8.392, 16.177], [8.877, 9.34, 15.367], [4.816, 0.336, 14.387], [3.868, 10.171, 13.035], [8.337, 7.62, 15.419], [7.596, 1.714, 16.087], [2.097, 9.952, 18.328], [3.267, 8.57, 18.994], [1.916, 9.072, 14.99], [3.767, 7.095, 20.116]]}, "structure_after_r2SCAN": {"cell_angstrom": [10.5, 10.5, 29.0], "elements": "Si O O Si O O O O O O O O O O Si O O O O Si O Si O Si O O O Si O O Si O Si Si O O O O O Si O O Si Si Si Si Si O O O O O O Si Si O O O Si Si Si Si O O O O O O Si Si O O O O O Hf O O Hf Hf O O O Hf Hf O Hf O Hf O O Hf O O O O O O O O O O Hf Hf O Hf O Hf Hf Hf O O Hf O O O O O O O O Hf O O O O O O Hf O O Hf O Hf Hf O Hf O Hf Hf Hf O O O Ti O O O Ti Ti O O O O O O O O Ti O Ti O Ti O O Ti Ti O", "tags": "011000001100101101111111010100100110011011101011111001101100001100000110122221121212221222111222221221211121111121112211121121211222111122212122111111111111111111111111", "positions_angstrom": [[5.218, 5.362, 7.906], [0.465, 5.606, 14.178], [8.166, 3.737, 9.327], [4.324, 3.213, 6.017], [1.137, 1.319, 5.833], [6.629, 0.207, 6.036], [0.399, 10.289, 7.987], [4.559, 6.758, 7.347], [0.116, 4.668, 9.51], [2.03, 9.017, 11.847], [2.836, 3.386, 5.375], [2.194, 7.564, 6.563], [0.797, 8.108, 9.835], [7.838, 1.337, 8.153], [0.926, 3.268, 9.109], [8.243, 6.373, 9.339], [4.456, 1.588, 6.146], [9.142, 9.523, 9.703], [7.124, 7.142, 11.397], [9.965, 5.163, 15.343], [5.665, 5.721, 9.446], [4.833, 9.387, 9.174], [4.459, 9.715, 10.687], [2.216, 2.424, 11.726], [0.028, 6.51, 5.415], [10.225, 0.175, 11.873], [10.154, 7.907, 7.568], [0.898, 7.909, 11.44], [5.563, 3.87, 5.141], [4.366, 4.037, 7.44], [0.102, 1.009, 13.229], [4.326, 9.26, 6.194], [7.028, 4.199, 5.843], [9.101, 5.04, 8.975], [7.051, 8.113, 16.98], [3.38, 8.829, 8.559], [7.637, 2.713, 6.051], [6.091, 8.296, 9.222], [2.591, 0.947, 11.213], [1.472, 2.885, 6.112], [1.992, 7.759, 14.334], [9.829, 7.859, 12.003], [8.203, 7.992, 12.28], [0.607, 7.782, 6.245], [1.784, 6.308, 13.624], [0.201, 0.11, 6.366], [8.859, 10.422, 11.045], [1.564, 6.547, 12.021], [9.362, 6.564, 15.98], [6.886, 4.435, 16.492], [7.862, 9.573, 12.008], [1.792, 2.91, 7.703], [9.182, 0.542, 6.054], [6.76, 6.903, 9.83], [8.602, 2.169, 9.303], [9.522, 5.233, 7.464], [8.227, 1.365, 10.664], [1.959, 3.197, 10.337], [10.381, 8.952, 8.8], [7.81, 1.194, 6.551], [5.103, 0.162, 6.587], [3.623, 8.076, 7.134], [10.219, 2.163, 9.106], [0.133, 4.283, 16.509], [5.194, 0.178, 8.195], [0.514, 9.245, 5.531], [6.644, 5.122, 7.138], [0.252, 3.848, 5.639], [9.777, 5.136, 5.877], [3.24, 10.069, 11.688], [0.901, 2.335, 12.706], [8.309, 4.967, 5.155], [5.947, 10.314, 18.373], [5.582, 8.865, 22.301], [5.583, 6.146, 22.116], [2.085, 7.4, 23.698], [2.084, 6.146, 22.116], [3.864, 2.201, 20.045], [8.843, 6.158, 19.959], [5.58, 2.145, 23.69], [7.417, 10.232, 20.492], [3.83, 0.852, 24.054], [5.531, 4.39, 14.324], [7.331, 9.982, 22.587], [0.332, 4.737, 22.604], [2.079, 3.62, 22.308], [0.334, 9.208, 18.466], [7.328, 3.292, 24.124], [9.079, 2.145, 23.692], [9.082, 3.623, 22.311], [7.46, 2.22, 19.897], [3.771, 3.653, 18.507], [6.264, 9.969, 15.333], [7.331, 8.546, 24.12], [2.075, 0.896, 22.103], [9.086, 6.151, 22.122], [9.078, 0.898, 22.103], [2.084, 8.867, 22.3], [1.679, 7.906, 19.286], [0.329, 3.291, 24.126], [5.58, 0.894, 22.102], [5.069, 7.036, 15.587], [3.832, 4.735, 22.597], [2.067, 1.265, 19.964], [0.287, 5.279, 20.318], [5.535, 6.193, 20.032], [3.833, 8.548, 24.119], [2.2, 6.156, 20.042], [7.617, 3.213, 18.063], [0.375, 3.824, 18.448], [0.951, 9.029, 16.584], [3.856, 4.84, 20.407], [5.582, 7.398, 23.699], [8.879, 4.805, 18.533], [4.302, 8.275, 17.873], [0.39, 2.419, 20.245], [7.328, 0.85, 24.059], [3.835, 6.103, 24.071], [3.933, 10.194, 20.451], [7.063, 7.452, 19.829], [2.138, 5.051, 18.436], [3.833, 9.983, 22.583], [7.181, 5.003, 20.494], [1.098, 10.629, 14.165], [7.333, 6.103, 24.077], [2.047, 2.546, 18.294], [9.083, 8.869, 22.309], [0.329, 10.27, 20.388], [9.239, 1.194, 19.974], [5.582, 3.619, 22.305], [0.34, 6.104, 24.08], [2.078, 2.145, 23.691], [9.419, 7.805, 18.946], [5.672, 1.146, 19.837], [7.198, 3.365, 14.771], [9.429, 2.346, 18.231], [0.334, 9.985, 22.585], [0.327, 0.85, 24.06], [9.085, 7.402, 23.705], [7.524, 9.112, 18.777], [7.331, 4.737, 22.602], [9.107, 10.325, 18.398], [3.83, 3.292, 24.12], [0.337, 8.548, 24.118], [3.823, 3.73, 14.25], [4.002, 1.979, 14.993], [3.866, 4.184, 16.355], [5.597, 2.672, 18.319], [5.237, 5.34, 16.317], [7.887, 0.566, 15.085], [9.214, 1.356, 14.014], [5.13, 5.453, 18.188], [3.417, 3.082, 12.578], [3.001, 5.334, 13.985], [7.848, 7.598, 13.807], [6.544, 1.526, 13.991], [3.763, 9.742, 15.63], [8.809, 4.366, 14.514], [5.203, 8.654, 16.35], [8.915, 9.576, 15.505], [4.868, 0.538, 14.47], [4.027, 10.281, 13.082], [8.26, 7.907, 15.544], [7.69, 1.991, 16.271], [2.168, 10.288, 18.579], [3.353, 8.913, 19.237], [1.949, 9.348, 15.162], [3.902, 7.422, 20.304]]}, "run_times": ["melt and quench of 2 cells with the learned potential PET-MAD, 64 runs (168 atoms): 2,288 to 5,323 s each on 4 vCPUs (AMD EPYC, Intel Xeon).", "r²SCAN relaxation, 128 runs (168 atoms): 71 to 881 s each on 16 vCPUs (AMD EPYC, Intel Xeon).", "HSE06 single point, 4 runs (168 atoms): 429 to 846 s each on 16 vCPUs (AMD EPYC, Intel Xeon)."]}